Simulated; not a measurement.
{"formula": "UIr3B2", "space_group": "P6/mmm", "property": "electric field gradients and quadrupole couplings", "method": {"name": "r²SCAN", "program": "dft", "known_error": "These runs use the DFT code's usual PAW data, as the ground state did."}, "notes": ["The gradients are for atoms at rest. Vzz is the tensor's principal value of largest size. A coupling is the size of eQVzz/h, for the isotope's tabulated quadrupole moment Q (Stone, IAEA, INDC(NDS)-0833, 2021).", "Spin–orbit coupling is left out, which can move the gradients at and beside U and Ir. In our tests it moved some heavy elements' by next to nothing, and Bi's in Bi₂Se₃ by over half.", "The remaining notes are on the crystal's structure and ground state.", "A partly filled 5f shell has several states in r²SCAN, and a calculation can end in one that is up to 0.1 eV per atom above the lowest, with another gap and another ranking of the magnetic orders. In our tests, r²SCAN's volumes for metals with moments on uranium ran from 4% too small to 7% too large.", "DFT can miss strong correlation in the 5f bands of uranium, so the real states at the Fermi level may be quite different.", "r²SCAN can give a metal moments that are too large, or that the real one lacks, and can choose the wrong order."], "caution": "Some of these results are doubtful; see the notes after them.", "structure": {"cell": {"a": 5.418, "c": 3.194}, "sites": [["U", "1a", 0, 0, 0], ["Ir", "3g", 0.5, 0, 0.5], ["B", "2c", "1/3", "2/3", 0]], "relaxed_in": "r²SCAN", "starting_structure": "a measured one from the Crystallography Open Database"}, "values": {"sites": {"U": {"Vzz_1e21_V_per_m2": null}, "Ir": {"Vzz_1e21_V_per_m2": 9.0, "asymmetry": 0.92, "isotope": "191Ir", "quadrupole_coupling_size_MHz": 178, "highest_NQR_line_MHz": 101}, "B": {"Vzz_1e21_V_per_m2": -0.4, "asymmetry": 0.01, "isotope": "11B", "quadrupole_coupling_size_MHz": 0.397, "highest_NQR_line_MHz": 0.199}}}, "ground_state": {"method": "r²SCAN", "program": "dft", "energy_above_hull_meV_per_atom": 0, "magnetic_order": "antiferromagnetic", "kind_of_order_is_decided_in_this_method": false}, "notes_on_the_results": {"notes": ["In 10²¹ V/m², Vzz comes out as +52.1 (asymmetry 0.02) at U. That isn't given as a value, since the f shell may be partly filled, and this calculation can't be relied on for which of its orbitals are filled.", "By Löwdin's projections in the DFT code, Ir's d orbitals hold 7.80 electrons, and dxy + dx²−y² − (dxz + dyz)/2 − dz² is −0.07, with z along the axis of Vzz. These counts move charge from anions to cations, so they compare only between sites with like neighbours, and to about 0.03 electron. A positive imbalance makes Vzz more positive, but uneven p orbitals, which aren't counted, often outweigh it.", "The gradient at Ir is less sure than the known error says.", "At B, a coarser mesh of k-points may change the gradient by up to a quarter, or by 0.04 × 10²¹ V/m² where it is small.", "The gradients are those of the magnetic state, whose order, uneven filling of the orbitals or slight distortion can give a site a gradient or an asymmetry that the structure's symmetry forbids. Where it makes a site's atoms differ, the largest is given. Vzz runs from ±8.32 to 9.00 at Ir. An NQR line leaves out the hyperfine field of that order, which would split it.", "Where the asymmetry is near 1, Vzz's sign and axis say little.", "The remaining notes are on the crystal's structure and ground state.", "The ground state's moments on uranium are the spins alone, without the orbital moments that spin–orbit coupling brings. The real moments on uranium, and their order, may be quite different, and in many such metals they vanish.", "The magnetic order is undecided, since the lowest states are too close to rank with confidence."]}, "run_times": {"this_property": ["r²SCAN single point with electric field gradients (12 atoms, 1,120 k-points, spin-polarised): 62 s on 16 vCPUs (Intel Xeon).", "r²SCAN single point with electric field gradients on a coarser k-mesh as a check (12 atoms, 560 k-points, spin-polarised): 3.7 min on 4 vCPUs (Intel Xeon).", "r²SCAN single point (12 atoms, 800 k-points, spin-polarised): 35 s on 16 vCPUs (AMD EPYC).", "Together these used 41 vCPU-minutes."]}}